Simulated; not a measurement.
{"formula": "TiMnAl2", "space_group": "P4/mmm", "property": "magnetic ground state among collinear orders", "method": {"name": "r²SCAN", "program": "dft", "known_error": "On metals of V to Ni other than oxides and halides in our tests, it told rightly whether a magnet has a net moment or is an antiferromagnet in 82 of 96, made strong magnets' net moments 14% too large on average, and gave moments to 13 of 22 that have no magnetic order. Its competing phases and elements may have used any of our builds. Put on one zero, their energies agreed within 0.13 meV per atom in nine of ten, but about one magnetic run in fifty ended in another state."}, "notes": ["The moments are spins alone, and a site's is that within a sphere whose radius is about 0.4 of its atom's shortest bond.", "Moments that are too large can reverse the polarisation's sign, as they do in iron.", "In our tests r²SCAN made most magnetic metals' net moments too large, a few by over half. A weak moment can be several times too large, and even a large one may not be real."], "caution": "Some of these results are doubtful; see the notes after them.", "structure": {"cell": {"a": 3.928, "c": 3.939}, "sites": [["Ti", "1a", 0, 0, 0], ["Mn", "1c", 0.5, 0.5, 0], ["Al", "2e", 0, 0.5, 0.5]], "relaxed_in": "r²SCAN", "starting_structure": "a calculated one from the Alexandria database"}, "values": {"magnetic_order": "ferromagnetic", "kind_of_order_is_decided_in_this_method": true, "net_moment_μB_per_formula_unit": 2.91, "magnetisation_T": 0.56, "site_moments_μB": {"Ti": -0.45, "Mn": 3.45, "Al": -0.04}, "spin_polarisation_at_fermi_level_percent": -28, "list_of_orders": [{"order": "parallel spins", "energy_meV_per_magnetic_atom": 0}, {"order": "spins opposed in 1/4 of the Mn–Mn pairs at 3.93 Å and none at 3.94 Å", "energy_meV_per_magnetic_atom": 49}, {"order": "spins opposed in half of the Mn–Mn pairs at 3.93 Å and all at 3.94 Å", "energy_meV_per_magnetic_atom": 55}, {"order": "spins opposed in half of the Mn–Mn pairs at 3.93 Å and none at 3.94 Å", "energy_meV_per_magnetic_atom": 86}, {"order": "spins opposed in all of the Mn–Mn pairs at 3.93 Å and all at 3.94 Å", "energy_meV_per_magnetic_atom": 103}]}, "ground_state": {"method": "r²SCAN", "program": "dft", "energy_above_hull_meV_per_atom": 8}, "notes_on_the_results": {"notes": ["By their coarse meshes of k-points, the list's energies can be several meV off.", "The polarisation is averaged over about 0.1 eV, and is negative since it favours the minority spin.", "The opposed moments on Ti are too small to count in the order's name, and over 0.5 μB they would make it ferrimagnetic.", "This is the lowest state found from eight collinear starts. The list's distances and energies, per Mn, are from rougher runs with fewer k-points, on the structure relaxed from parallel spins. With the two compared states relaxed and with the full k-points, the best other state (spins opposed in half of the pairs at 3.93 Å and all at 3.94 Å) lies 28 meV per Mn higher. The list leaves out further states, from +169 up.", "The best other state, which lay at +55 meV per Mn in the rougher runs, has relaxed into a structure that differs from the ground state's by a strain of up to 2.5%. A start with parallel spins that is relaxed from there reaches no clearly lower form."]}}